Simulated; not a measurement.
{"formula": "RbF·2H2O", "space_group": "Pmc2_1", "property": "refractive index and optical absorption", "method": {"name": "r²SCAN+rVV10 by independent particles, moved to HSE06's gap, without excitons, local fields, phonons or spin–orbit coupling", "program": "dft", "known_error": "In our tests on 54 crystals with direct gaps over 1.2 eV, it missed the refractive index measured below the gap by 3% on average, while Abbe numbers were about a quarter too high, and absorption near the edge was often only half the measured."}, "notes": ["Local fields would lower the index and the absorption most for light polarised perpendicular to its layers. In our tests on four layered semiconductors, that index less the one within the layers was 0.2 to 0.6 too high, so a large birefringence may be half the real one, and a small one many times too small or of the wrong sign.", "The onsets share the error of HSE06's gap. In our tests on 19 crystals other than halides to which it gave over 6 eV, HSE06 missed the measured gap, mostly an edge of absorption, by 0.65 eV on average, and was usually too narrow.", "The remaining notes are on the crystal's structure and ground state.", "The gap in r²SCAN+rVV10 is typically 20 to 30% too narrow, by our tests."], "values": {"refractive_index_at_long_wavelengths": 1.39, "electronic_permittivity": 1.93, "refractive_index_at_589_nm": 1.4, "refractive_index_at_589_nm_by_polarisation": {"along a": 1.4, "along b": 1.39, "along c": 1.4}, "birefringence_at_long_wavelengths": 0.005, "birefringence_at_589_nm": 0.005, "abbe_number": 92, "onset_of_direct_absorption_at_1_per_μm_eV": 7.45, "onset_above_band_gap_eV": 0.36, "onset_of_direct_absorption_at_10_per_μm_eV": 8.71, "direct_absorption_at_589_nm_per_μm": 0, "efficiency_of_an_ideal_solar_cell_0.5_μm_thick_by_direct_absorption_percent": 0.0}, "structure": {"cell": {"a": 4.205, "b": 5.366, "c": 8.746}, "sites": [["Rb", "2a", 0, 0.111, 0], ["O", "2a", 0, 0.3164, 0.2979], ["O", "2b", 0.5, 0.2186, 0.6143], ["H", "2b", 0.5, 0.2934, 0.7163], ["H", "2b", 0.5, 0.3595, 0.5434], ["H", "4c", 0.1856, 0.4127, 0.3312], ["F", "2b", 0.5, 0.421, 0.8959]], "relaxed_in": "r²SCAN+rVV10", "starting_structure": "a guess, made by putting other elements into another crystal's structure, and relaxing or resizing it with learned potentials"}, "ground_state": {"method": "r²SCAN+rVV10", "program": "dft", "energy_above_hull_meV_per_atom": 3, "magnetic_order": "none"}, "notes_on_the_results": {"notes": ["Every transition is moved up by 1.39 eV, which makes the least direct gap 7.30 eV, as in HSE06. The band gap in HSE06 is 7.09 eV, and without phonons nothing is absorbed between the two.", "The transition across r²SCAN+rVV10's least direct gap, at Γ, is weak: its Kane energy 2|p|²/m is 0.29 eV, as a mean over polarisations (0.00 along a, 0.00 along b and 0.86 along c). The first transition at that point whose mean Kane energy is 1 eV or more lies 0.98 eV higher.", "Some polarisation reaches 1 per μm at 7.37 eV, and at 8.25 eV all of them do, a spread of 0.88 eV. By axis, it is first reached at 7.37 eV along a, 8.25 eV along b and 7.41 eV along c.", "Up to 14 eV, the mean ε₂, smoothed by 0.1 eV, has peaks of 1.0 at 10.7 eV and 1.1 at 12.3 eV."]}, "run_times": {"this_property": ["HSE06 single point (16 atoms, 32 k-points): 9 s on 16 vCPUs (AMD EPYC).", "r²SCAN+rVV10 single point with independent-particle optics (16 atoms, 80 k-points, 40-point k-mesh for the optics, 80 bands, k·p interpolation between the k-points): 36 s on 4 vCPUs (AMD EPYC).", "r²SCAN+rVV10 single point with independent-particle optics (16 atoms, 80 k-points, 1 k-point for the optics, 32 empty bands): 20 s on 4 vCPUs (AMD EPYC).", "Together these used 6.1 vCPU-minutes."]}}